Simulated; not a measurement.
{"formula": "CsKFe2Cl8", "space_group": "C2/m", "property": "magnetic ordering temperature, exchange couplings and magnons", "method": {"name": "r²SCAN+U+rVV10 (U = 2.5 eV on Fe) fit to collinear orders' energies, with a classical Monte Carlo", "program": "The DFT code and UppASD 6.0.2", "known_error": "On oxides and fluorides with a U it was mostly too low, and came within a quarter of the measured ordering temperature for 7 of 9 in our first test but only 1 of 11 in a second, where it gave 0.1 to 2 times the measured one, and it was far too high for a ferromagnetic iodide."}, "notes": ["These values belong to the calculated collinear order, which may well not be the real one, and another order would have others.", "The couplings are from the energies of collinear orders, with the relaxed crystal held. 19 runs were made, in cells of up to 24 atoms. The k-meshes have 15 to 30 points.", "The model leaves out anisotropy, which can hold a collinear order against a small gain.", "The Curie–Weiss temperature is much rougher than an ordering temperature, and can have the wrong sign where couplings compete.", "A coupling's neighbours are the number of such pairs that an atom of its first site has, on average.", "With the same couplings, quantum spins S would have mean-field and Curie–Weiss temperatures (S + 1)/S times as large as these classical ones.", "With a U the couplings and magnons may still be too strong. Classical spins order too low, which can hide that in the temperature.", "The remaining notes are on the crystal's structure and ground state.", "In our tests on five chlorides and bromides, the gap in r²SCAN with a U was up to 1.5 eV too narrow.", "r²SCAN+U+rVV10 can choose the wrong magnetic order, or give one to a crystal that really has none."], "caution": "Some of these results are doubtful; see the notes after them.", "values": {"neel_temperature_K": null, "mean_field_temperature_K": null, "curie_weiss_temperature_K": -2.4, "model_keeps_the_order": false, "magnon_bandwidth_meV": null, "mean_spins_with_what_they_induce_μB": {"Fe": 5.0}, "chief_couplings": [{"pair": "Fe–Fe", "distance_Å": 5.23, "neighbours": 1, "spins": "parallel", "J_meV": 0.25}, {"pair": "Fe–Fe", "distance_Å": 5.69, "neighbours": 1, "spins": "parallel", "J_meV": 0.34}, {"pair": "Fe–Fe", "distance_Å": 6.14, "neighbours": 4, "spins": "half opposed", "J_meV": 0.3}, {"pair": "Fe–Fe", "distance_Å": 7.09, "neighbours": 2, "spins": "half opposed", "J_meV": -0.11}, {"pair": "Fe–Fe", "distance_Å": 7.18, "neighbours": 2, "spins": "opposed", "J_meV": -0.96}, {"pair": "Fe–Fe", "distance_Å": 7.95, "neighbours": 2, "spins": "half opposed", "J_meV": -0.07}, {"pair": "Fe–Fe", "distance_Å": 8.88, "neighbours": 2, "spins": "opposed", "J_meV": -0.03}, {"pair": "Fe–Fe", "distance_Å": 9.16, "neighbours": 2, "spins": "opposed", "J_meV": -0.04}]}, "structure": {"cell": {"a": 9.971, "b": 7.176, "c": 10.692, "beta": 94.24}, "sites": [["Cs", "2a", 0, 0, 0], ["K", "2c", 0, 0, 0.5], ["Fe", "4i", 0.4437, 0, 0.7351], ["Cl", "4i", 0.3192, 0, 0.556], ["Cl", "4i", 0.3395, 0, 0.9107], ["Cl", "8j", 0.0752, 0.2515, 0.7375]], "relaxed_in": "r²SCAN+U+rVV10 (U = 2.5 eV on Fe)", "starting_structure": "a calculated one from the Alexandria database"}, "ground_state": {"method": "r²SCAN+U+rVV10", "program": "dft", "energy_above_hull_meV_per_atom": 36, "magnetic_order": "antiferromagnetic"}, "notes_on_the_results": {"notes": ["They are fitted to E = −Σ J e·e over pairs of unit vectors, so a positive J favours parallel spins. There are 8 couplings, out to 9.2 Å, which take in those of longer bonds. The fit has no separate term for 2 bonds within that reach, the shortest at 8.78 Å, so their couplings are either missing or taken in by others. The fit misses the energies by 0.00 meV per spin, where those energies span 3.3 meV per spin.", "All of one atom's couplings add up to: Fe +2.63 meV. In such a sum each counts as positive where it favours this order. In the model, parallel spins lie 1.6 meV per spin above this order, with the structure held.", "Cooled in UppASD, the model ends in a spiral or canted state, 0.02 meV per spin below this order. That gain is 1.6% of the cooled state's energy. In that state the Fe–Fe pairs at 6.14 Å that are opposed in this order have a mean cosine of +0.05, and the Fe–Fe pairs at 6.14 Å that are parallel in this order have a mean cosine of +0.12.", "In a classical Monte Carlo (UppASD) the cooled state orders at 4.7 K, against 10 K in mean field. Since that state isn't the collinear order that was calculated, neither of its temperatures is given as a value.", "The remaining notes are on the crystal's structure and ground state.", "The crystal's relaxation moved far from the starting structure."]}, "run_times": {"this_property": ["r²SCAN+U+rVV10 single point, 17 runs (24 atoms, spin-polarised): from 9 s (15 k-points) to 26 s (16 k-points) on 16 vCPUs (Intel Xeon), summing to 5.0 min.", "r²SCAN+U+rVV10 single point, 2 runs (12 atoms, 30 k-points, spin-polarised): 31 to 42 s each on 4 vCPUs (Intel Xeon).", "UppASD, classical Heisenberg Monte Carlo temperature scan with the model's ground state (4 spins and 32 couplings per cell, supercells of some thousands of spins): 41 s on 16 vCPUs (Intel Xeon).", "Together these used 96 vCPU-minutes."]}}